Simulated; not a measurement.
{"property": "adsorption energy", "adsorbate": "SiMe3(NMe2)", "adsorbate_name": "(dimethylamino)trimethylsilane", "adsorbate_formula": "C5H15NSi", "surface": "bare Ru(0001)", "series": ["Adsorption of trimethylsilyl compounds, Me3SiX, on bare Ru(0001), changing the group X", "Adsorption of SiMe3(NMe2) on the close-packed faces of bare metals, changing the metal", "Adsorption of SiMe3(NMe2) on the metals, nitrides and oxides that meet in selective deposition, changing the surface", "Adsorption of SiMe3(NMe2) on Ru(0001), changing how the surface is ended"], "definition": "The energy of the slab with one adsorbate, less those of the relaxed clean slab and the free adsorbate, so that a negative one means binding. It has no zero-point, thermal or spin–orbit term.", "method": "Plane-wave PAW DFT, with a dipole correction and Gaussian smearing of 0.2 eV, extrapolated to none. r²SCAN+rVV10 relaxed the slabs at a cutoff of 570 eV with a shifted 2×2 mesh, and their energies are single points with a shifted 3×3 mesh. rev-vdW-DF2 and vdW-DF2 each relaxed the lowest structure and its references again, with no search of its own (so a looser form may be lower in it) and with the slab scaled to its own lattice, at 510 eV (570 for vdW-DF2). The free adsorbate is in a box, at Γ with 0.01 eV of smearing, relaxed from a conformer that the learned potential OrbMol chose. The DFT code's cutoffs are the middle of a smooth edge, and its single points have its search for lower electronic states. The slab's runs have no spin.", "slab": "The slab was cut from the bulk crystal, with 4 atomic layers. The lowest 2 are held at the bulk's places. Its cell has 64 Ru, and one adsorbate on one side, which is 0.99 per nm².", "search": "The learned potential PET-MAD with D3 and another learned potential proposed poses from 240 starts and 52 further moves. DFT took a few steps in 10 trials, and went on to relax 4. The search was for the whole molecule, and didn't look for its reactions, whose products may lie much lower. Starts were put in contact, so a barrier may lie between the gas and a structure here.", "known_errors": "Against 16 measured energies of NH₃ and small organic molecules on Cu, Ag, Au and Pt, r²SCAN+rVV10 failed our check. It missed them by 0.22 eV on average (31% of their mean), always binding too strongly, and changes between like cases by 0.22 eV (42%). The other methods' errors in the energies were 11% in rev-vdW-DF2, 34% in vdW-DF2 and 55% in RPBE (4 cases). None of those adsorbates had Si. Against the RPA on its own structures, on Cu, Ru, Mo and TiN, r²SCAN+rVV10 bound molecules more strongly by 0.42 eV on average (44%, in 38 cases), and atoms and radicals by 0.45 eV (12%, in 17). rev-vdW-DF2 did so by 21% and 13%. In 70 random cases, two searches that were at least as thorough as this one differed by over 0.05 eV in five (by up to 1.2 eV, or about 50%), and in a sixth only one of them found a minimum with the molecule whole. So a lower structure is missed in a few per cent or more. In 25 cases, 1.3 to 2 times the area moved the energy by 0.02 eV on average (1%), and 0.19 at most. On ten metallic faces two more held layers moved CO's and O's energies by 0.06 eV on average (2%), and by 0.13 at most.", "adsorption_energy_eV": {"r²SCAN+rVV10": -1.45, "rev-vdW-DF2": -1.15, "vdW-DF2": -0.71}, "agreement": "The 3 functionals agree on the sign. They span 0.74 eV, or 51% of r²SCAN+rVV10's value.", "log10_of_the_desorption_rate_per_s": {"about": "Only an estimate, which takes the binding energy for the barrier. Its prefactor of 1e16 per second is assumed, and could be off by two or three powers of ten. Each 0.1 eV of error in the energy is about another, and r²SCAN+rVV10 mostly binds too strongly, so the true rate is probably higher, and may lie outside the range. A reaction may come first.", "150 °C": {"r²SCAN+rVV10": -1, "range_over_the_functionals": [-1, 8]}, "300 °C": {"r²SCAN+rVV10": 3, "range_over_the_functionals": [3, 10]}}, "in_r²SCAN+rVV10": {"geometry": {"about": "A bond here is a distance within 0.4 Å of the sum of two covalent radii, or 0.3 Å with H.", "binding": "Its N is bonded to 1 Ru of the surface.", "bonds_to_the_surface": {"adsorbate N (which had bonds to 2 C and 1 Si) to surface Ru": {"ang": [2.35], "bond_index_ICOBI": [0.28]}}, "height_of_its_lowest_N_over_the_outermost_Ru_ang": 2.44, "its_most_changed_bonds_free_and_adsorbed_ang": {"Si–N": [[1.735, 1.819]], "C–N": [[1.449, 1.479], [1.449, 1.478]], "C–H": [[1.092, 1.115], [1.092, 1.101], [1.102, 1.107], [1.093, 1.097]]}, "angles_free_and_adsorbed_deg": {"at its bonded N": [[111.6, 120.0, 120.1], [107.0, 108.6, 109.0]]}, "largest_move_in_the_slab_but_for_H_ang": {"Ru": 0.11}, "shortest_distance_to_its_periodic_images_ang": 5.15}, "parts_of_the_energy_eV": {"straining_the_slab": 0.12, "straining_the_adsorbate": 0.3, "between_its_periodic_images_without_the_slab": -0.01, "joining_the_two_in_those_shapes": -1.86}, "rVV10's_term_within_the_whole_eV": -0.79, "bader_charges_e": {"net_on_the_adsorbate's_atoms": 0.03, "at_its_closest_bonds_before_and_after": {"adsorbate N (which had bonds to 2 C and 1 Si)": [-1.51, -1.4], "surface Ru": [-0.06, 0.08]}}, "dipole_of_the_free_adsorbate_debye": 0.21, "work_function_clean_and_covered_eV": [5.15, 3.53], "d_band_centre_of_the_clean_site_from_the_fermi_level_eV": {"Ru": -1.59}, "other_relaxed_structures": [{"binding": "2 of its H are each bonded to 1 Ru of the surface.", "closest_bonds": ["adsorbate H (which had bonds to 1 C) to surface Ru, 1.99 Å", "adsorbate H (which had bonds to 1 C) to surface Ru, 2.02 Å"], "energy_from_the_same_zero_eV": -1.04}], "structure": {"about": "In Å, from the slab's nearest atom, with z along the outward normal.", "cell_ang": [[10.788, 0.0, 0.0], [-5.394, 9.343, 0.0], [0.0, 0.0, 27.0]], "adsorbate": ["Si -1.28 -1.12 3.40", "C 0.17 -0.09 2.88", "H -0.07 0.59 2.03", "H 0.42 0.62 3.68", "H 1.07 -0.66 2.65", "C -2.89 -0.21 3.31", "H -2.75 0.81 3.67", "H -3.66 -0.68 3.93", "H -3.32 -0.13 2.29", "C -0.99 -1.59 5.19", "H -1.70 -2.33 5.58", "H -1.10 -0.69 5.80", "H 0.02 -1.97 5.36", "C -2.61 -3.38 2.80", "N -1.37 -2.65 2.42", "C -0.24 -3.53 2.79", "H -3.50 -2.81 2.51", "H -2.64 -3.58 3.88", "H -2.64 -4.35 2.29", "H 0.72 -3.04 2.58", "H -0.29 -4.47 2.21", "H -0.28 -3.81 3.85"], "nearest_atoms_of_the_slab": ["Ru 0.00 0.00 0.00", "Ru 0.00 -4.71 -0.03", "Ru -2.73 -4.71 -0.03", "Ru -1.36 -2.36 0.09", "Ru -2.73 0.00 -0.02", "Ru -4.09 -2.35 -0.04", "Ru 1.37 -2.35 -0.04", "Ru -1.37 2.34 -0.03", "Ru 1.34 2.34 -0.03", "Ru -5.42 -0.02 -0.03", "Ru 2.70 -0.01 -0.03", "Ru -4.05 2.32 -0.02", "Ru -1.36 -7.03 -0.02", "Ru -5.42 -4.69 -0.03", "Ru 2.69 -4.69 -0.03"]}}, "as_the_other_functionals_relaxed_it": {"rev-vdW-DF2": {"lattice_longer_by_percent": 0.5, "bond_from_its_N_to_Ru_ang": 2.38}, "vdW-DF2": {"lattice_longer_by_percent": 3.6, "binding": "No atom of it is within bonding distance of the surface, and it has no ordinary hydrogen bond.", "distance_from_its_N_to_Ru_ang": 2.95}}, "orbital_levels_from_the_vacuum_eV": {"about": "An empty level within 1.2 eV of the vacuum is left out.", "r²SCAN+rVV10": {"free_adsorbate": {"highest_filled": -4.97}}}, "runs_below": "They are those on the slab with its adsorbate, and any that ran out of memory. The references' had like inputs, and are left out with their warnings. The first steps were stopped after six on purpose, which the DFT code can call a failure.", "run_times": ["relaxations with a learned potential, and not DFT, 2 runs (86 atoms): 1 to 35 s each on one shared H100.", "anneals by molecular dynamics, and relaxations with a learned potential, and not DFT (86 atoms): 53 s on one shared H100.", "search for poses with the learned potential PET-MAD-S 1.6.0 and D3 (86 atoms): 996 s on 16 vCPUs (AMD EPYC).", "r²SCAN+rVV10 first steps from several poses in the DFT code, 3 runs (86 atoms): 606 to 1,173 s each on 8 vCPUs (Intel Xeon).", "r²SCAN+rVV10 relaxation, 4 runs (86 atoms): 65 to 425 s each on 8 vCPUs (AMD EPYC).", "r²SCAN+rVV10 single point, 3 runs (86 atoms): 278 to 577 s each on 8 vCPUs (AMD EPYC).", "rev-vdW-DF2 relaxation (86 atoms): 473 s on 8 vCPUs (AMD EPYC).", "rev-vdW-DF2 single point (86 atoms): 105 s on 8 vCPUs (AMD EPYC).", "vdW-DF2 relaxation (86 atoms): 439 s on 8 vCPUs (AMD EPYC).", "vdW-DF2 single point (86 atoms): 105 s on 8 vCPUs (AMD EPYC)."]}